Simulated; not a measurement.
{"formula": "YCu3Mn4O12", "space_group": "Im-3", "property": "plasma frequency and Fermi velocity", "method": {"name": "r²SCAN+U (U = 3 eV on Cu and 1.7 eV on Mn)", "program": "The DFT code and BoltzTraP2 26.3.1", "known_error": "In our tests on 28 metals, its plasma frequencies missed the measured ones by 13% in the median and were mostly too high, most of all in the magnets Fe and FeSn, at 1.7 and 2.6 times the measured."}, "notes": ["BoltzTraP2 interpolated the bands from 200 irreducible k-points. The sums over the Fermi surface are at 300 K, without spin–orbit coupling. The plasma frequency is Drude's, unscreened. All electrons are taken to have one mean free path λ, which isn't calculated. Correlations that make electrons heavier are left out.", "These figures depend on the U, and this method can leave a real Mott insulator metallic.", "These are the figures of the magnetic order that is given, and can change much with that order.", "The remaining notes are on the crystal's structure and ground state.", "r²SCAN+U can choose the wrong magnetic order, or give one to a crystal that really has none."], "caution": "The crystal's structure or ground state is in some doubt; see the notes after the results.", "values": {"plasma_frequency_eV": 2.02, "rms_fermi_velocity_1e5_m_per_s": 3.29, "resistivity_times_mean_free_path_1e-16_ohm_m2": 42.0, "spin_polarisation_of_current_percent": 100}, "structure": {"cell": {"a": 7.259}, "sites": [["Y", "2a", 0, 0, 0], ["Cu", "6b", 0, 0.5, 0.5], ["Mn", "8c", 0.25, 0.25, 0.25], ["O", "24g", 0, 0.1782, 0.2973]], "relaxed_in": "r²SCAN+U (U = 3 eV on Cu and 1.7 eV on Mn)", "starting_structure": "a calculated one from the Materials Project"}, "ground_state": {"method": "r²SCAN+U", "program": "dft", "energy_above_hull_meV_per_atom": 5, "magnetic_order": "ferrimagnetic"}, "notes_on_the_results": {"notes": ["The mean plasma frequency is 2.02 eV for the majority spin and 0.00 eV for the minority spin, which add in squares. In these sums the two spins have 0.14 and 0.00 states per eV and atom. With one relaxation time, the current's spin polarisation is 100%, in favour of the majority spin.", "The remaining notes are on the crystal's structure and ground state.", "The crystal's relaxation began in space group Immm with 20 atoms in the primitive cell, and ended within 0.03 Å of the higher symmetry of space group Im-3.", "The ground state's Fermi level lies about 0.6 eV above a gap of about 0.4 eV, with 1 electron between them for every 20 atoms.", "The crystal comes out as a metal with its U, which suits insulators: a U favours moments, and an order of charges or orbitals that would open a gap can be missed."]}, "run_times": {"this_property": ["r²SCAN+U single point with band energies, 3 runs (20 atoms, 500 k-points, spin-polarised): from 38 s (bands at 89 k-points) to 58 s (bands at 320 k-points) on 16 vCPUs (AMD EPYC), summing to 2.3 min.", "BoltzTraP2, band interpolation and Boltzmann transport, 2 runs (20 atoms, 5 bands): 4 s (89 irreducible k-points) and 4 s (200 irreducible k-points) on 4 vCPUs (AMD EPYC).", "Together these used 38 vCPU-minutes."]}}